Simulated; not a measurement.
{"material": "amorphous Si₆₅P₂₇Mg₈ oxide", "family": "silicate glasses and oxynitrides", "design": {"base": "Si", "second": "P", "second_percent": 27, "third": "Mg", "third_percent": 8, "fourth": null, "fourth_percent": 0, "nitrogen": 0}, "nominal_atomic_percent": {"Mg": 2.62, "O": 67.27, "P": 8.84, "Si": 21.28}, "method": "The learned potential PET-MAD-S 1.6 cooled 6 melts of about 99 atoms (starting temperature 4100 to 4500 K) at 89 to 99 K/ps, with its pressure corrected to DFT's, to 45% of their starting temperature, and then to 300 K in a few ps. r²SCAN+rVV10 then relaxed each glass's atoms and volume at 0 K. Springs kept the hot anions from pairing. So fast a quench leaves more disorder than a real glass has, and the composition may really crystallise or unmix. VASP then calculated the cells in r²SCAN+rVV10 at one k-point, without spin. A cell counts as relaxed if no force is over 0.15 eV/Å. A learned potential proposes how the ions follow a strain or a field, and directions in which it slides are pinned. That can leave one cell's modulus a fifth too high. The moduli are Voigt's averages, an upper bound. Neighbours are counted within 1.32 times the cation's usual distance to its three nearest anions, and their means are over the cations. The mean bond length averages each kind of bond's median. The formation energy is from the elements' crystals and molecules, whose runs had their own cutoff and k-meshes, with no correction. The electrons' responses are plain r²SCAN's. The spectrum is of independent electrons on a finer mesh, with the empty bands raised by HSE06's shift. Tauc's line is fitted where α is 30,000 to 200,000 per cm, and no gap is given where it ends well below the cells' lowest transitions. The index is at 633 nm, from ε∞ in a finite field, with that spectrum's dispersion.", "check_against_measurements": {"summary": "Against measurements on dense films and bulk glasses of oxides and oxynitrides, this method's mean error, and its root-mean-square error in a change, were: density 1% low and 5% (45 cases); Young's modulus 18% low and 21% (29 cases); index 1% high and 3% (34 cases); dielectric constant κ 3% low and 37% (76 cases); Tauc gap 13% low and 23% (31 cases, and 1 with no value). Over amorphous materials of all sorts, they were 1% high and 2% for 50 bond lengths, and 1% high and 13% for 53 coordination numbers. No formation energy or thermal conductivity was compared.", "properties": {"density": {"bar": "met", "least_change_taken_as_resolved": "12%"}, "Young's modulus": {"bar": "missed, with an error in a change of 21% (23% among films), against a bar of 11% and 64% for predicting no change", "least_change_taken_as_resolved": "26%"}, "refractive index": {"bar": "missed, with an error in a change of 4.1% among films, against a bar of 3.5% and 19% for predicting no change", "least_change_taken_as_resolved": "7%"}, "dielectric constant κ": {"bar": "missed, with an error in a change of 37% (45% among films), against a bar of 15% and 90% for predicting no change", "least_change_taken_as_resolved": "57%"}, "Tauc gap": {"bar": "missed, with an error in a change of 23%, against a bar of 9% and 39% for predicting no change", "least_change_taken_as_resolved": "26%"}, "mean bond length": {"bar": "missed, with an error in a change of 2.7% among films, against a bar of 2% and 22% for predicting no change", "least_change_taken_as_resolved": "4%"}, "mean coordination number": {"bar": "missed, with an error in a change of 13% (15% among films), against a bar of 10% and 69% for predicting no change", "least_change_taken_as_resolved": "17%"}}}, "density_g_per_cm3": {"mean": 2.33, "standard_error": 0.066, "cells": 6}, "youngs_modulus_gpa": {"mean": 61.984, "standard_error": 5.624, "cells": 6}, "refractive_index": {"mean": 1.466, "standard_error": 0.009, "cells": 4}, "static_dielectric_constant": {"mean": 4.077, "standard_error": 0.111, "cells": 4}, "tauc_gap_ev": {"mean": 7.523, "standard_error": 0.078, "cells": 4}, "mean_coordination": {"mean": 4.052, "standard_error": 0.019, "cells": 6}, "mean_bond_length_angstrom": {"mean": 1.631, "standard_error": 0.003, "cells": 6}, "formation_energy_ev_per_atom": {"mean": -2.761, "standard_error": 0.009, "cells": 6}, "reuss_lower_bound_on_youngs_modulus_gpa": 52.682, "neighbours": {"Mg": {"O": {"number": 4.188, "median_distance_angstrom": 1.975}}, "O": {"Mg": {"number": 0.168, "median_distance_angstrom": 1.975}, "P": {"number": 0.523, "median_distance_angstrom": 1.546}, "Si": {"number": 1.284, "median_distance_angstrom": 1.621}}, "P": {"O": {"number": 4.0, "median_distance_angstrom": 1.546}}, "Si": {"O": {"number": 4.056, "median_distance_angstrom": 1.621}}}, "spectrum": {"note": "Near and below the gap it includes the defect states that so fast a quench leaves.", "photon_energy_ev": [6.5, 7.0, 7.5, 8.0, 8.5, 9.0, 9.5, 10.0, 10.5], "epsilon_2": [0.006, 0.021, 0.046, 0.088, 0.16, 0.294, 0.529, 0.857, 1.267]}, "notes_on_the_results": {"remarks": ["HSE06's highest filled and lowest empty levels at Γ, which may be a defect's, lie 5.16, 6.13, 6.04, 5.99 eV apart in the cells. It puts the six levels on each side of the gap 1.11 eV further apart, on average, than r²SCAN does.", "Tauc's line is fitted to the cells' mean r²SCAN spectrum of independent electrons, raised by that much, where α is 30,000 to 200,000 cm⁻¹. α first reaches 10,000 cm⁻¹ at 7.40 eV and 100,000 cm⁻¹ at 9.25 eV.", "The cells' own indices are 1.493, 1.463, 1.458, 1.452, and those cells' mean density is 2.239 g/cm³."]}, "run_times": ["melt and quench on the learned potential PET-MAD-S 1.6 (with VASP's single points, to correct its pressure), 6 runs (97 to 102 atoms): 6,211 to 7,775 s each on 4 vCPUs (AMD EPYC, Intel Xeon).", "r²SCAN+rVV10 relaxation in VASP, 6 runs (97 to 102 atoms): 186 to 697 s each on 16 vCPUs (AMD EPYC, Intel Xeon).", "r²SCAN response to a field in VASP, 4 runs (97 to 102 atoms): 1,165 to 2,266 s each on 16 vCPUs (AMD EPYC).", "r²SCAN response to a field in VASP (again, by damped steps, as the Born charges had missed their sum rule), 4 runs (97 to 102 atoms): 2,013 to 3,456 s each on 16 vCPUs (AMD EPYC).", "r²SCAN+rVV10 force constants in VASP, 4 runs (97 to 102 atoms): 545 to 1,335 s each on 16 vCPUs (AMD EPYC).", "r²SCAN+rVV10 elastic constants in VASP, 6 runs (97 to 102 atoms): 609 to 1,405 s each on 16 vCPUs (AMD EPYC, Intel Xeon).", "HSE06 levels in VASP, 4 runs (97 to 102 atoms): 115 to 172 s each on 16 vCPUs (AMD EPYC, Intel Xeon).", "r²SCAN optical spectrum in VASP, 4 runs (97 to 102 atoms): 496 to 571 s each on 16 vCPUs (AMD EPYC, Intel Xeon)."]}